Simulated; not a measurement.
{"material": "amorphous Al₀.₈Ca₀.₂O₀.₈₅N₀.₃₇ on 4H-SiC", "family": "amorphous insulators on GaN and silicon carbide", "design": {"channel": "4H-SiC", "host": "Al", "guest": "Ca", "share": 0.2, "nitrogen": 0.3}, "what": "band alignment of amorphous Al₀.₈Ca₀.₂O₀.₈₅N₀.₃₇ on 4H-SiC(0001)", "method": "The line-up is the mean of 10 stacks in r²SCAN, and the insulator's edges are the median of 6 vibrating cells in dielectric-dependent PBE0. All were quenched with the learned potential PET-MAD. The channel's edges are HSE06's, with spin–orbit coupling. The code is our DFT code, but for the channel's lattice and spin–orbit shift and the permittivity, which are VASP's. The interfaces are abrupt, with no interlayer. A stack has a gap if r²SCAN gives it over 0.3 eV at its one k-point. The others are averaged in, and the barriers are unsound if they are the majority. The optical permittivity is from r²SCAN in VASP.", "check_against_measurements": {"summary": "Barriers for holes were compared with 18 photoemission values from three groups, mostly of simple oxides on GaN. A change of insulator within one group's values was 0.63 eV off, against 1.03 eV for predicting no change, but among the metal oxides alone it was hardly better than predicting no change. Barriers for electrons failed the same check (1.6 eV off, no better than no change), and oxynitrides, the interface's own dipole and the other properties are unchecked.", "properties": {"barrier for holes": {"bar": "missed, with an error in a change of 0.63 eV, where 0.5 was allowed and predicting no change gives 1.03", "least_change_taken_as_resolved": "0.65 eV"}}, "failed": {"barrier for electrons": "an error in a change of 1.63 eV, against a bar of 0.50 and 1.60 for predicting no change"}}, "known_limit": "Against 12 measured cases on GaN and SiC, ten of this method's conduction edges were within about 0.8 eV, as often high as low. MgO's was about 3 eV too low, and that of an oxide of Al and Ti 1.5 eV too high. So a change in the barrier for electrons between insulators was no better than predicting none.", "caveats": ["By our own rule, a cell is partly crystallised if its cations' strongest Bragg peak is over half a perfect crystal's. Glassy ones have 0.15 to 0.4 of it, and some lie between.", "The hybrid's gaps of these glasses can miss those of real films by about 2 eV either way. Silica's is 9.9 eV against a measured 8.9 (Afanas'ev and Stesmans, 2000), and MgO's barriers on GaN are 2.3 eV for holes and 0.1 for electrons, against a measured 1.2 and 2.8 (Supardan and colleagues, 2019)."], "against_photoemission": "This very pair wasn't compared. In the check's Al₂O₃ on 4H-SiC, the insulator's conduction edge over the channel's valence edge is 0.82 eV below one group's measured value, and the barrier for holes is 0.71 eV above one group's measured value. Nitrogen moves the valence edge, and this design may miss by another amount.", "percent_of_stacks_with_a_gap": 100.0, "channel_gap_ev": 3.137, "values": {"electron_barrier_ev": 0.616, "hole_barrier_ev": 1.251, "insulator_gap_ev": 5.005}, "standard_errors_of_sampling": {"electron_barrier_ev": 0.167, "hole_barrier_ev": 0.158, "insulator_gap_ev": 0.056}, "partly_crystallised_but_counted_with_the_rest": {"stacks": "0 of 10", "cells_of_the_glass": "0 of 6"}, "definitions": "The barrier for holes is the channel's valence edge less the insulator's, and that for electrons is the insulator's conduction edge less the channel's. By our own rule, the glass's valence edge passes over one filled level for every 20 anions, which in oxides usually puts it 0.2 to 0.7 eV under the highest, and with nitrogen can put it further. Its conduction edge passes over up to as many empty levels that are spread over fewer than ten atoms.", "run_times": ["r²SCAN and HSE06 on the channel's crystal in our DFT code (8 atoms): 8 s on 16 vCPUs (Intel Xeon).", "melt, quench and vibrations of the glass with PET-MAD, 6 runs (122 atoms): 1,854 to 3,709 s each on 4 vCPUs (AMD EPYC).", "r²SCAN relaxation of the glass in our DFT code, 6 runs (122 atoms): 168 to 503 s each on 16 vCPUs (AMD EPYC, Intel Xeon).", "levels of the glass in our DFT code, once with HSE06 and twice with dielectric-dependent PBE0, 6 runs (122 atoms): 201 to 718 s each on 16 vCPUs (Intel Xeon).", "melt and quench of the insulator on the channel with PET-MAD, 10 runs (298 atoms): 1,309 to 1,564 s each on 16 vCPUs (AMD EPYC).", "r²SCAN relaxation of the stack in our DFT code, 10 runs (394 atoms): 174 to 1,010 s each on 16 vCPUs (AMD EPYC, Intel Xeon)."]}